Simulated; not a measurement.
{"formula": "C8H7BrClNO", "space_group": "P2_1/c", "property": "spin–orbit splittings at the band edges", "method": {"name": "r²SCAN with spin–orbit coupling", "program": "dft", "known_error": "In our tests on 11 semiconductors with no atom heavier than tellurium, r²SCAN's split-off energies were typically 5% under the measured ones (in Carrier and Wei, arXiv:cond-mat/0403409), while its gaps are usually too narrow, and its spin splittings have had only one test against measurement (Sakano et al., arXiv:1205.3005)."}, "notes": ["The bands, and so the gap, were made self-consistent with spin–orbit coupling, with no atom moved.", "The crystal has an inversion, which with time reversal keeps every level twofold, so no band's spins are split.", "Coordinates of k are in the reciprocal axes of the conventional cell.", "The remaining notes are on the crystal's structure and ground state.", "In a crystal of molecules, the gap in r²SCAN+rVV10 was typically 35 to 45% narrower than by G₀W₀ in our tests."], "values": {"r²SCAN_gap_without_the_coupling_eV": 3.62, "r²SCAN_gap_with_the_coupling_eV": 3.62, "valence_top_at": "zone-boundary point k = (0, 0.5, 0)", "conduction_bottom_at": "zone-boundary point k = (0.5, 0, 0)", "valence_spin_splitting_meV": 0, "valence_spin_splitting_coefficient_α_eV_Å": 0, "conduction_spin_splitting_meV": 0, "conduction_spin_splitting_coefficient_α_eV_Å": 0}, "structure": {"cell": {"a": 9.391, "b": 4.656, "c": 20.253, "beta": 105.16}, "sites": [["C", "4e", 0.0187, 0.2131, 0.3764], ["C", "4e", 0.0716, 0.1643, 0.8248], ["C", "4e", 0.0785, 0.2074, 0.9439], ["C", "4e", 0.1835, 0.5392, 0.3408], ["C", "4e", 0.1929, 0.0069, 0.9611], ["C", "4e", 0.2437, 0.6154, 0.4085], ["C", "4e", 0.2862, 0.1025, 0.0835], ["C", "4e", 0.3691, 0.5408, 0.6493], ["H", "4e", 0.0254, 0.2241, 0.7718], ["H", "4e", 0.0698, 0.5565, 0.1357], ["H", "4e", 0.037, 0.2024, 0.4844], ["H", "4e", 0.2246, 0.6409, 0.3012], ["H", "4e", 0.2773, 0.7903, 0.5383], ["H", "4e", 0.3507, 0.7713, 0.6497], ["H", "4e", 0.4864, 0.0045, 0.1577], ["O", "4e", 0.258, 0.1396, 0.5799], ["N", "4e", 0.2554, 0.5772, 0.5292], ["Br", "4e", 0.3145, 0.1203, 0.2279], ["Cl", "4e", 0.386, 0.6363, 0.9283]], "relaxed_in": "r²SCAN+rVV10", "starting_structure": "a measured one from the Crystallography Open Database"}, "ground_state": {"method": "r²SCAN+rVV10", "program": "dft", "energy_above_hull_meV_per_atom": 274, "magnetic_order": "none"}, "notes_on_the_results": {"notes": ["Without the coupling, neither edge is a threefold level that lies clear of the other bands, so no split-off energy is given.", "The remaining notes are on the crystal's structure and ground state.", "Its volume ends 7% smaller than in the measured structure from which it began. The calculation leaves out thermal and zero-point expansion."]}, "run_times": {"this_property": ["r²SCAN single point, 2 runs (76 atoms): 10 s (15 k-points) and 21 s (48 k-points) on 16 vCPUs (Intel Xeon).", "r²SCAN single point with band energies, 3 runs (76 atoms, 15 k-points): from 16 s (bands at 10 k-points) to 21 s (bands at 35 k-points) on 16 vCPUs, summing to 55 s.", "r²SCAN+SOC single point with band energies (76 atoms, 15 k-points, with a search for the band edges over many further k-points): 59 s on 16 vCPUs (Intel Xeon).", "Together these used 39 vCPU-minutes."]}}